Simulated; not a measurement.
{"formula": "Ba2AgScO4", "space_group": "P4/mmm", "property": "lattice thermal conductivity", "of": {"temperature_K": 600}, "method": {"name": "the phonons' Boltzmann equation with three-phonon, four-phonon and isotope scattering, and wave-like tunnelling between branches, on forces from r²SCAN", "program": "The DFT code, phono3py 4.13 and FourPhonon 1.3, with our own scripts for the force constants", "known_error": "In our tests near 300 K, some in PBEsol, crystals that were too anharmonic for this method or had imaginary modes came out at 0.3 to 4 times the measured value."}, "notes": ["The crystal is taken as perfectly ordered, and any mixing of its elements on one kind of site, as in a solid solution, would usually lower the conductivity, and greatly if their masses differ widely.", "Wavevectors q are in the reciprocal axes of the conventional cell.", "The remaining notes are on the crystal's structure and ground state.", "r²SCAN puts Cu's and Ag's filled d levels too high, so such a compound's gap is typically 0.8 to 1.5 eV too narrow, and can close."], "caution": "Some of these results are doubtful; see the notes after them.", "values": {"conductivity_W_per_m_K": null}, "structure": {"cell": {"a": 4.122, "c": 8.411}, "sites": [["Ag", "1a", 0, 0, 0], ["Ba", "2h", 0.5, 0.5, 0.2794], ["Sc", "1b", 0, 0, 0.5], ["O", "2e", 0, 0.5, 0.5], ["O", "2g", 0, 0, 0.2394]], "relaxed_in": "r²SCAN", "starting_structure": "a calculated one, made by putting other elements into a structure from the Materials Project or the Crystallography Open Database and relaxing it with the learned potential PET-OMat"}, "ground_state": {"method": "r²SCAN", "program": "dft", "energy_above_hull_meV_per_atom": 0, "magnetic_order": "none"}, "notes_on_the_results": {"notes": ["The conductivity isn't settled, since at 600 K the calculated widths of its phonons are on average 11.1% of their frequencies, and we trust this perturbation theory only up to 8%. The fitted force constants give no imaginary phonon.", "The solution itself came to 1.76 W/(m K), as a mean over directions. That and the figures below may be far off, and count as no values. In our tests, crystals that were too anharmonic mostly came out at 0.4 to 0.9 times their measured conductivities, but CuI at 4 times. The force constants were fitted to the forces in 90 randomly displaced supercells, with Born charges found by perturbation theory with r²SCAN.", "By direction, the solution came to 1.95 W/(m K) in the plane of a and b, and 1.39 along c.", "The heat capacity is 2.22 MJ/(m³ K). In displacements as large as classical thermal motion's, the cubic forces are 23% of the harmonic ones. The strongest bonds set that figure, which says little of a loosely held atom. Over all the modes, most of which carry little heat, the phonons' widths are on average 11.1% of their frequencies. Four-phonon collisions make 21% of the scattering of those that carry the heat.", "Half of the heat is carried by phonons below 61 cm⁻¹, and nine tenths below 357, in a spectrum that reaches 728 and whose widest gap runs from 461 to 512. Half is carried by free paths of over 3.1 nm, in modes that hold 2.1% of the heat capacity. Half is carried by phonons that are faster than 2.9 km/s, and half by those that live longer than 1.7 ps. These medians follow whichever modes still carry the heat, so more scattering can raise them.", "By frequency, in steps of 50 cm⁻¹ from zero, the shares of the heat are 44, 13, 6, 4, 3, 6, 10, 7 and 4%, with 2% above 450. By branch, counted from the lowest at each wavevector, the first 6 carry 19, 19, 16, 0, 1 and 1%, and the other 18 together 44%.", "These are the 8 modes with the largest shares of the heat on this mesh of 1,183 wavevectors, each with its number of equivalent wavevectors, its frequency, speed and lifetime, and their joint share: branch 3 at q = (1/13, 0, 0), ×4, 32 cm⁻¹, 4.8 km/s, 13 ps, 3.9%; branch 3 at q = (1/13, 0, 1/7), ×8, 39 cm⁻¹, 4.4 km/s, 9.4 ps, 3.9%; branch 1 at q = (1/13, 0, 1/7), ×8, 21 cm⁻¹, 2.9 km/s, 12 ps, 2.2%; branch 1 at q = (1/13, 1/13, 1/7), ×8, 29 cm⁻¹, 2.9 km/s, 14 ps, 2.2%; branch 2 at q = (1/13, 0, 0), ×4, 19 cm⁻¹, 3.0 km/s, 15 ps, 1.8%; branch 1 at q = (1/13, 0, 0), ×4, 10 cm⁻¹, 1.8 km/s, 44 ps, 1.8%; branch 2 at q = (1/13, 0, 2/7), ×8, 35 cm⁻¹, 3.9 km/s, 6.7 ps, 1.7%; branch 2 at q = (1/13, 0, 1/7), ×8, 28 cm⁻¹, 3.1 km/s, 8.1 ps, 1.7%. The modes nearest Γ also stand for the longer waves that the mesh misses, so their shares, and those of the lowest frequencies, depend on the mesh. The four-phonon rates are sampled at random, so the lifetime and share of a mode that is scattered mostly that way can be far off.", "It would be 24% higher without four-phonon scattering, the same with one isotope of each element, and 1% lower by relaxation times, which treat every collision as resisting the flow. Tunnelling between modes gives 20% of it, or 0.35 W/(m K), which is left out of the shares of the heat above. Our own correction for the longest sound waves, which phono3py's mesh samples poorly, gives 8% of the conductivity. In grains of 100 nm, whose walls scatter every phonon, it is 1.57 W/(m K), or 89% as much. Of the heat in those grains, tunnelling aside, half is carried below 96 cm⁻¹ and nine tenths below 371, and the lowest three branches carry 47%. With the bulk crystal's tunnelling, the conductivity within such a grain is 1.73 W/(m K) along a, 1.73 along b and 1.23 along c. Tunnelling isn't calculated again for the mean values without four-phonon scattering, with one isotope of each element and in grains, but is held at 0.35 W/(m K).", "By the fitted force constants, the lowest optical mode at Γ is 79 cm⁻¹, moving the atoms mostly perpendicular to c, with 100% of its kinetic energy on Ba; and the lowest mode of the waves that double the cell, at Z, is 21 cm⁻¹, moving the atoms mostly perpendicular to c, with 73% of its kinetic energy on Ba, 16% on O and 11% on Sc. Under 40 cm⁻¹ the fit can be off by tens of cm⁻¹, and can hide a weak instability.", "At 600 K its phonons are strongly damped. Heat then also shifts their frequencies, which is left out, and can change the value by a third or more.", "A separate calculation of its harmonic spectrum, by frozen waves, found no imaginary mode at its own wavevectors."]}, "run_times": {"this_property": ["Drawing of randomly displaced supercells: 1 s on 4 vCPUs (AMD EPYC).", "r²SCAN single point, 92 runs: from 11 s (24 atoms, 6 k-points) to 33 s (40 atoms, 2×2×2 k-mesh) on 4 vCPUs (AMD EPYC), summing to 31 min.", "r²SCAN single point, 2 runs (40 atoms, 10 k-points): 11 s each on 16 vCPUs (AMD EPYC).", "r²SCAN DFPT permittivity and Born charges with their ground state (8 atoms, 100 k-points, further k-points of its own for the field's response): 30 s on 4 vCPUs (AMD EPYC).", "phono3py and FourPhonon, phonon Boltzmann transport with three-phonon scattering and randomly sampled four-phonon processes, after a fit of force constants to given forces (8 atoms, 1,183 three-phonon q-points): 2.3 min on 16 vCPUs (Intel Xeon).", "Together these used 2.8 vCPU-hours."]}}